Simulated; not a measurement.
{"formula": "Sc2CoZn16", "space_group": "R3m", "property": "relaxed structure and formation energy", "method": {"name": "r²SCAN", "program": "dft", "known_error": "On magnetic metals in our tests, it missed measured formation enthalpies by 0.08 eV per atom and volumes by 2% on average. Its competing phases and elements may have used any of our builds. Put on one zero, their energies agreed within 0.13 meV per atom in nine of ten, but about one magnetic run in fifty ended in another state."}, "notes": ["A learned potential took the relaxation's first steps, and DFT finished it. No distortion of lower symmetry was looked for, except any that an order of spins or orbitals brings, so the crystal may be unstable against one.", "The hull is built from a list of measured and predicted phases of these elements, in the same method. Most of those were relaxed by a learned potential and then loosely by DFT, which in a few left the potential's cell as it was.", "In our tests the cohesive energies of 22 transition metals missed by 0.4 eV per atom on average, and a compound carries its elements' errors in proportion.", "The states at the Fermi level are averaged over about 0.1 eV.", "A label such as Sc1 counts that element's sites, in the structure's order.", "The formation energy is relative to hcp Sc (ferromagnetic in r²SCAN, unlike the real metal; the moments lower that metal by about 40 meV per Sc atom), ferromagnetic fcc Co (lower in r²SCAN than its usual form) and hcp Zn.", "Our list of phases has no other structure of this formula, so none was compared.", "r²SCAN puts the magnetic metals Cr, Fe and Co too low in energy beside many of their compounds, so one that has been made can seem unstable, most of all where that element is among its competing phases. In our tests, the formation energies of CoSb, Co₂P, Zr₂Co, HfCo₂, FeGe, FeSi and Cr₃Si lay about 0.1 to 0.2 eV per atom above measured ones, but those of Pt's alloys with Cr or Fe (CrPt₃, FePt, FePt₃ and Fe₃Pt) lay about as far below.", "r²SCAN can give a metal moments that are too large, or that the real one lacks, and can choose the wrong order."], "values": {"formation_energy_eV_per_atom": -0.183, "energy_above_hull_meV_per_atom": 26, "cohesive_energy_eV_per_atom": 2.09, "band_gap_eV": 0.0, "states_at_fermi_level_per_eV_per_atom": 0.33, "unenhanced_sommerfeld_coefficient_mJ_per_K2_per_mol_of_atoms": 0.79, "density_g_per_cm3": 7.08, "volume_Å3_per_atom": 14.75, "magnetic_order": "antiferromagnetic", "kind_of_order_is_decided_in_this_method": true, "net_moment_μB_per_formula_unit": 0.0, "dimensions_of_bonding": 3, "is_polar": true, "nearest_neighbours_Å": {"Zn–Zn": 2.48, "Co–Zn": 2.54, "Sc–Co": 2.91, "Sc–Zn": 2.99}, "neighbours": {"Sc1": "19 Zn at 2.99 to 3.37 Å", "Sc2": "1 Co at 2.91 Å and 18 Zn at 3.08 to 3.49 Å", "Co": "13 Zn at 2.54 to 2.86 Å and 1 Sc at 2.91 Å", "Zn1": "1 Co at 2.54 Å, 12 Zn (3 at 2.72, 3 at 2.81 and 6 at 2.89 Å) and 1 Sc at 2.99 Å", "Zn2": "9 Zn at 2.50 to 2.72 Å, 1 Co at 2.60 Å and 2 Sc at 3.17 and 3.37 Å [icosahedron]", "Zn3": "8 Zn at 2.48 to 2.69 Å, 1 Co at 2.79 Å and 3 Sc (1 at 3.11, 1 at 3.13 and 1 at 3.49 Å)", "Zn4": "9 Zn at 2.48 to 2.81 Å and 3 Sc (1 at 3.16, 1 at 3.25 and 1 at 3.36 Å)", "Zn5": "9 Zn at 2.50 to 2.89 Å, 1 Co at 2.86 Å and 2 Sc at 3.08 Å [distorted icosahedron]"}, "lowest_mixture_of_other_formulas": [{"formula": "Sc2Zn17", "space_group": "R-3m", "share_of_atoms": 0.559, "formation_energy_eV_per_atom": -0.212, "structure_is_by_analogy": true}, {"formula": "Sc3Zn17", "space_group": "Im-3", "share_of_atoms": 0.31, "formation_energy_eV_per_atom": -0.263, "structure_is_from": "the Materials Project"}, {"formula": "Co2Zn3", "space_group": "P4_132", "share_of_atoms": 0.132, "formation_energy_eV_per_atom": -0.069, "structure_is_from": "our own calculations"}], "energy_above_that_mixture_meV_per_atom": 26}, "structure": {"cell": {"a": 8.705, "c": 12.808}, "sites": [["Sc", "3a", 0, 0, 0], ["Sc", "3a", 0, 0, 0.3409], ["Co", "3a", 0, 0, 0.5678], ["Zn", "3a", 0, 0, 0.7663], ["Zn", "9b", 0.1619, 0.8381, 0.4982], ["Zn", "9b", 0.1637, 0.8363, 0.1481], ["Zn", "9b", 0.1731, 0.8269, 0.8484], ["Zn", "18c", 0.0376, 0.3706, 0.3311]], "relaxed_in": "r²SCAN", "before_relaxation": {"source": "a calculated one from the Alexandria database", "space_group": "R3m", "cell": {"a": 8.809, "c": 12.982}, "sites": [["Sc", "3a", 0, 0, 0], ["Sc", "3a", 0, 0, 0.3468], ["Co", "3a", 0, 0, 0.5632], ["Zn", "3a", 0, 0, 0.7624], ["Zn", "9b", 0.1626, 0.8374, 0.4978], ["Zn", "9b", 0.1662, 0.8338, 0.1455], ["Zn", "9b", 0.1757, 0.8243, 0.8489], ["Zn", "18c", 0.0399, 0.3728, 0.3297]]}}, "run_times": {"relaxation_and_ground_state": ["The learned potential PET-OMat, first guess at the structure, which DFT may not use (19 atoms): 13 s on 4 vCPUs (AMD EPYC).", "r²SCAN single point, 3 runs (19 atoms): from 23 s (112 k-points, light settings) to 49 s (112 k-points, spin-polarised, light settings) on 4 vCPUs (Intel Xeon), summing to 1.8 min.", "r²SCAN single point, 6 runs (spin-polarised): from 12 s (19 atoms, 128 k-points, light settings) to 83 s (38 atoms, 64 k-points, light settings) on 16 vCPUs, summing to 4.9 min.", "r²SCAN relaxation (19 atoms, 175 k-points, spin-polarised, 5 steps): 27 s on 16 vCPUs (AMD EPYC).", "r²SCAN single point with band energies (38 atoms, 200 k-points, bands at 60 k-points, spin-polarised): 92 s on 16 vCPUs (AMD EPYC).", "Together these used 2.0 vCPU-hours."]}}